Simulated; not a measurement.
{"formula": "CaY2Au3", "space_group": "P4/mmm", "property": "plasma frequency and Fermi velocity", "method": {"name": "r²SCAN", "program": "The DFT code and BoltzTraP2 26.3.1", "known_error": "In our tests on 28 metals, its plasma frequencies missed the measured ones by 13% in the median and were mostly too high, most of all in the magnets Fe and FeSn, at 1.7 and 2.6 times the measured."}, "notes": ["BoltzTraP2 interpolated the bands from 355 irreducible k-points. The sums over the Fermi surface are at 300 K, without spin–orbit coupling. The plasma frequency is Drude's, unscreened. All electrons are taken to have one mean free path λ, which isn't calculated. Correlations that make electrons heavier are left out."], "values": {"plasma_frequency_eV": 5.27, "rms_fermi_velocity_1e5_m_per_s": 6.51, "resistivity_times_mean_free_path_1e-16_ohm_m2": 12.6, "lowest_plasma_frequency_eV": 4.6, "highest_plasma_frequency_eV": 5.58, "resistivity_times_mean_free_path_along_best_axis_1e-16_ohm_m2": 11.3, "resistivity_times_mean_free_path_along_worst_axis_1e-16_ohm_m2": 16.3}, "structure": {"cell": {"a": 3.583, "c": 10.879}, "sites": [["Ca", "1a", 0, 0, 0], ["Y", "2g", 0, 0, 0.3329], ["Au", "1d", 0.5, 0.5, 0.5], ["Au", "2h", 0.5, 0.5, 0.1815]], "relaxed_in": "r²SCAN", "starting_structure": "a calculated one from the Alexandria database"}, "ground_state": {"method": "r²SCAN", "program": "dft", "energy_above_hull_meV_per_atom": 33, "magnetic_order": "none"}, "notes_on_the_results": {"notes": ["The plasma frequency is 5.58 eV in the ab plane and 4.60 along c, with a root mean square of 5.27. On their own k-mesh, these sums have 0.58 states per eV and atom at the Fermi level.", "The resistivity times λ is 11.3 × 10⁻¹⁶ Ω m² in the ab plane and 16.3 along c, with a harmonic mean of 12.6."]}, "run_times": {"this_property": ["r²SCAN single point with band energies, 2 runs (6 atoms, 324 k-points): 24 s (bands at 60 k-points) and 26 s (bands at 156 k-points) on 4 vCPUs (AMD EPYC).", "r²SCAN single point with band energies, 3 runs (6 atoms, 324 k-points): from 6 s (bands at 355 k-points) to 8 s (bands at 320 k-points) on 16 vCPUs (AMD EPYC), summing to 22 s.", "BoltzTraP2, band interpolation and Boltzmann transport, 3 runs (6 atoms, 7 bands): from 10 s (355 irreducible k-points) to 13 s (60 irreducible k-points) on 4 vCPUs (AMD EPYC), summing to 35 s.", "Together these used 12 vCPU-minutes."]}}